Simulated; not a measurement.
{"formula": "Sr3V2O8", "space_group": "R-3m", "property": "large polarons", "method": {"name": "r²SCAN, by Fröhlich's model and Feynman's solution of it, from the band masses, the Born charges and the vibrations at Γ", "program": "dft", "known_error": "In our tests on six simple semiconductors and halides, the electrons' coupling lay within 20% of the value that follows from measurements in five (listed by Devreese, arXiv:cond-mat/0004497) and was half of it in CuCl (whose measured phonon we took from memory), and holes, edges of d or f bands and compounds of Pb, Bi or Po weren't tested."}, "notes": ["Masses are in electron masses, at the polar phonons' energy from each band edge, and α is the Fröhlich coupling. The model leaves out short-range forces, which can trap a carrier whatever its α.", "Here k is in the reciprocal vectors of the cell that is given.", "The remaining notes are on the crystal's structure and ground state.", "In our tests on thirteen oxides of pentavalent V, the gap in r²SCAN was from 13% narrower than the measured one to 30% wider, and more often wider."], "caution": "Some of these results are doubtful; see the notes after them.", "structure": {"cell": {"a": 5.609, "c": 20.119}, "sites": [["Sr", "3a", 0, 0, 0], ["Sr", "6c", 0, 0, 0.202], ["V", "6c", 0, 0, 0.4061], ["O", "6c", 0, 0, 0.322], ["O", "18h", 0.1659, 0.8341, 0.5652]], "relaxed_in": "r²SCAN", "starting_structure": "a measured one from the Crystallography Open Database"}, "values": {"electron_frohlich_coupling": null, "electron_polaron_binding_meV": null, "electron_polaron_mass_m_e": null, "hole_frohlich_coupling": null, "hole_polaron_binding_meV": null, "hole_polaron_mass_m_e": null, "mean_longitudinal_polar_phonon_meV": null}, "ground_state": {"method": "r²SCAN", "program": "dft", "energy_above_hull_meV_per_atom": 0, "magnetic_order": "none"}, "notes_on_the_results": {"notes": ["A vibration at Γ is imaginary, at 67i cm⁻¹, so the crystal would distort. That vibration's kinetic energy is 100% O.", "ε∞ is 3.59. What follows is for the undistorted crystal, and leaves out any vibration that stays imaginary with the long wave's own field. By the others, 1/ε∞ − 1/ε₀, as a mean over directions, is 0.265. The longitudinal polar modes that screen most lie between 4 and 116 meV. One mean stands for them only roughly. Of all this, only ε∞ counts as a value.", "Electrons, at the zone-boundary point k = (0.5, 0, 0.5): the conductivity mass is 2.2, and α uses ⟨√m⟩² = 2.3. Summed over the polar modes, α is 10.64, and with a mean phonon of 26 meV the length √(ħ/2mω) is 7.9 Å. The polaron is bound by 392 meV, and its mass is 390. The polaron's binding and mass are unsure, since so strongly coupled a carrier may well trap itself and hop, which a large polaron's model doesn't describe. None of these numbers for the electrons counts as a value, since the crystal would distort.", "Holes, at the zone-boundary point k = (0, 0, 1.5): the conductivity mass is 2.4, and α uses ⟨√m⟩² = 3.0, over 3 bands. Summed over the polar modes, α is 12.08, and with a mean phonon of 27 meV the length √(ħ/2mω) is 6.9 Å. The polaron is bound by 487 meV, and its mass is 960. The bands' mixing, which is left out, would make the polaron heavier. By direction and band, the masses run from about 1.2 to 19 or more, so one mass stands for them only roughly. The polaron's binding and mass are unsure, since so strongly coupled a carrier may well trap itself and hop, which a large polaron's model doesn't describe. None of these numbers for the holes counts as a value, since the crystal would distort, and since in r²SCAN another valley, or a flat stretch of the band, lies within 0.05 eV of their edge, and the model leaves that out."]}, "run_times": {"this_property": ["r²SCAN DFPT Γ-point phonons, permittivity and Born charges with their ground state (13 atoms, 4×4×4 k-mesh, 4×4×4 k-mesh for the field's response in a reduced basis): 2.5 min on 16 vCPUs (AMD EPYC).", "r²SCAN single point with band energies (13 atoms, 4×4×4 k-mesh, bands at 98 k-points): 6 s on 16 vCPUs (Intel Xeon).", "r²SCAN single point with band energies, 3 runs (13 atoms, 4×4×4 k-mesh): from 4 s (bands at 3 k-points) to 8 s (bands at 56 k-points) on 4 vCPUs (AMD EPYC), summing to 16 s.", "Together these used 43 vCPU-minutes."]}}